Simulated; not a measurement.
{"formula": "Ca8Pd3Ag2", "space_group": "Cmmm", "property": "electric field gradients and quadrupole couplings", "method": {"name": "r²SCAN", "program": "our DFT code", "known_error": "In our tests on 74 crystals, 83 quadrupole couplings of various elements lay typically 10% from the measured ones, and within 25% four times in five, though small ones can be far off."}, "notes": ["The gradients are for atoms at rest. Vzz is the tensor's principal value of largest size. A coupling is the size of eQVzz/h, for the isotope's tabulated quadrupole moment Q (Stone, IAEA, INDC(NDS)-0833, 2021). A site's number counts its element's sites in the structure's order."], "caution": "Some of these results are doubtful; see the notes after them.", "values": {"sites": {"Ca1": {"Vzz_1e21_V_per_m2": 0.65, "asymmetry": 0.56, "Vzz_axis": "along c", "isotope": "43Ca", "quadrupole_coupling_size_MHz": 0.641, "highest_NQR_line_MHz": 0.133}, "Ca2": {"Vzz_1e21_V_per_m2": -1.58, "asymmetry": 0.65, "Vzz_axis": "along c", "isotope": "43Ca", "quadrupole_coupling_size_MHz": 1.56, "highest_NQR_line_MHz": 0.319}, "Ca3": {"Vzz_1e21_V_per_m2": -1.46, "asymmetry": 0.41, "Vzz_axis": "along its bonds to Ag and Pd", "isotope": "43Ca", "quadrupole_coupling_size_MHz": 1.44, "highest_NQR_line_MHz": 0.304}, "Pd1": {"Vzz_1e21_V_per_m2": -1.08, "asymmetry": 0.56, "isotope": "105Pd", "quadrupole_coupling_size_MHz": 17.3, "highest_NQR_line_MHz": 4.91}, "Pd2": {"Vzz_1e21_V_per_m2": 1.95, "asymmetry": 0.44, "isotope": "105Pd", "quadrupole_coupling_size_MHz": 31.2, "highest_NQR_line_MHz": 9.03}, "Ag": {"Vzz_1e21_V_per_m2": -2.89, "asymmetry": 0.01}}}, "structure": {"cell": {"a": 10.096, "b": 14.39, "c": 5.066}, "sites": [["Ca", "4i", 0, 0.1197, 0], ["Ca", "4i", 0, 0.3815, 0], ["Ca", "8q", 0.2486, 0.3812, 0.5], ["Pd", "2c", 0.5, 0, 0.5], ["Pd", "4g", 0.2514, 0, 0], ["Ag", "4j", 0, 0.2522, 0.5]], "relaxed_in": "r²SCAN", "starting_structure": "a calculated one from the Alexandria database"}, "ground_state": {"method": "r²SCAN", "program": "our DFT code", "energy_above_hull_meV_per_atom": 82, "magnetic_order": "none"}, "notes_on_the_results": {"notes": ["The gradient at Pd1 and Pd2 is what is left of large parts that cancel. In our repeats of gradients over 0.3 × 10²¹ V/m² that passed our other checks, our DFT code's and VASP's sizes differed by over a quarter at 3 of 36 sites of Pd and 12 of 55 of Pt.", "At Pd1, Pd2 and Ag, a coarser mesh of k-points may change the gradient by up to a quarter, or by 0.04 × 10²¹ V/m² where it is small."]}, "run_times": {"this_property": ["Our DFT code, r²SCAN single point with electric field gradients, 2 runs (13 atoms): 15 s (250 k-points) and 35 s (540 k-points) on 16 vCPUs (Intel Xeon)."]}}